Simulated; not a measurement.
{"formula": "CuI", "space_group": "F-43m", "property": "an insulator's quasiparticle gap, with spin–orbit coupling", "method": {"name": "G₀W₀ with spin–orbit coupling, starting from the crystal as relaxed in r²SCAN+rVV10", "program": "dft", "run_in": "G₀W₀ with spin–orbit coupling", "as_run": ["G₀W₀ from r²SCAN, by the DFT code, on the structure that r²SCAN+rVV10 relaxed in the DFT code, with the screening's full dependence on frequency and without phonons. Each band edge is then moved as spin–orbit coupling moves it in r²SCAN."], "by_quantity": ["band gap, least direct gap: G₀W₀ from r²SCAN, plus r²SCAN's shift by spin–orbit coupling"], "in_general": "One step of many-body perturbation theory corrects the band edges, usually r²SCAN's. With elements beyond Ni, each then moves as spin–orbit coupling moves it in r²SCAN. Excitons and phonons are left out. On 23 heavy-atom crystals it missed measured gaps by 0.2 eV on average and 0.9 at worst, mostly too wide. Beyond those, CsF's was 0.8 too narrow. Those tests extrapolated the basis, where this calculation takes the DFT code's correction for it, and their errors needn't hold where compact d or f levels form a band edge. The DFT code calculates the quasiparticle levels, and r²SCAN's with and without the coupling. Our own scripts extrapolate the first in k-points, apply the DFT code's correction for the incomplete basis, interpolate them onto the crystal's denser bands, and add the coupling's effect.", "caveats": ["No parameter was fitted to measurement, but r²SCAN is G₀W₀'s usual start here because it came nearest to measured gaps in tests, which may have included this crystal."]}, "notes": ["G₀W₀ from r²SCAN, by the DFT code, on the structure that r²SCAN+rVV10 relaxed in the DFT code, with the screening's full dependence on frequency and without phonons. Each band edge is then moved as spin–orbit coupling moves it in r²SCAN."], "caution": "Some of these results are doubtful; see the notes after them.", "structure": {"cell": {"a": 5.981}, "sites": [["Cu", "4a", 0, 0, 0], ["I", "4c", 0.25, 0.25, 0.25]], "relaxed_in": "r²SCAN+rVV10", "starting_structure": "a measured one from the Crystallography Open Database"}, "values": {"band_gap_by_G₀W₀_plus_r²SCAN's_shift_by_spin–orbit_coupling_in_eV": 2.82, "least_direct_gap_by_G₀W₀_plus_r²SCAN's_shift_by_spin–orbit_coupling_in_eV": 2.82, "excess_of_the_least_direct_gap_over_the_band_gap_by_G₀W₀_plus_r²SCAN's_shift_by_spin–orbit_coupling_in_eV": 0}, "notes_on_the_results": {"notes": ["Band gap in G₀W₀, with spin–orbit coupling: 2.82 eV, direct, at Γ. Without the coupling the band gap is 2.97 eV. The steps and the error that follow are of that gap.", "In r²SCAN without rVV10, G₀W₀'s two edge states lie 1.73 eV apart. With bare exact exchange in place of r²SCAN's exchange and correlation they would lie 11.5 eV apart, so screening takes back 8.6 eV. The quasiparticles' weights Z are 0.73 at the top and 0.81 at the bottom.", "Convergence: 125 k-points, with the screening and the empty bands cut off at 100 eV, give an unconverged 2.33 eV between the final edge states. Extrapolating the mesh, from 64 and 125 points, changes that by +0.05 eV. The DFT code's own correction for the incomplete basis, taken from two further runs on that finer mesh, one without it and one with it and with the program's own choice of bands and screening cutoff, changes those states' separation by +0.59 eV. The numerical error is about ±0.25 eV, mostly from the basis. That error's share from the basis isn't measured for this crystal, but is taken as 40% of the correction, and at least 0.25 eV.", "The compact d levels of Cu converge very slowly with the basis in GW, so where they form a band edge, the gap rests on the DFT code's correction for that basis, and may be off by a few tenths of an eV."], "on_the_method": {"caveats": ["The compact d levels of Cu converge very slowly with the basis in GW, so where they form a band edge, the gap rests on the DFT code's correction for that basis, and may be off by a few tenths of an eV.", "The numerical error is about ±0.25 eV, mostly from the basis. That error's share from the basis isn't measured for this crystal, but is taken as 40% of the correction, and at least 0.25 eV."], "uncertainty_of_the_calculation": {"band gap": "0.25 eV"}}}, "run_times": {"this_calculation": ["G₀W₀@r²SCAN quasiparticle energies with their ground state, 2 runs (2 atoms, 139 bands, 100 eV screening cutoff): 7 s (4×4×4 k-mesh) and 20 s (5×5×5 k-mesh) on 4 vCPUs (Intel Xeon).", "G₀W₀@r²SCAN quasiparticle energies without the basis correction, with their ground state (2 atoms, 5×5×5 k-mesh, 139 bands, 100 eV screening cutoff): 31 s on 4 vCPUs (Intel Xeon).", "G₀W₀@r²SCAN quasiparticle energies with the basis correction, with their ground state (2 atoms, 5×5×5 k-mesh, 100 bands, 101 eV screening cutoff): 25 s on 4 vCPUs (Intel Xeon).", "r²SCAN+rVV10 single point with band energies, 2 runs (2 atoms, 6×6×6 k-mesh): 2 s (bands at 9 k-points) and 2 s (bands at 1 k-point) on 4 vCPUs (Intel Xeon).", "r²SCAN single point, 2 runs (2 atoms): 2 s (9×9×9 k-mesh) and 6 s (6×6×6 k-mesh) on 4 vCPUs (Intel Xeon).", "r²SCAN single point with band energies, 3 runs (2 atoms, 6×6×6 k-mesh): from 2 s (bands at 8 k-points) to 3 s (bands at 45 k-points) on 4 vCPUs (Intel Xeon), summing to 7 s.", "r²SCAN+SOC single point with band energies (2 atoms, 6×6×6 k-mesh, with a search for the band edges over many further k-points): 10 s on 4 vCPUs (Intel Xeon).", "Together these used 7.5 vCPU-minutes."]}}